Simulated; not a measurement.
{"formula": "Ba2Al2Bi3", "space_group": "C2/m", "property": "band gap", "method": {"name": "HSE06, without phonons or spin–orbit coupling, but for the values that name the coupling", "program": "dft", "known_error": "In our tests HSE06 closed several narrow gaps, of up to 0.3 eV, and an optical one of 0.75 eV. A zero can also be false where the real crystal has a lower symmetry."}, "structure": {"cell": {"a": 17.49, "b": 4.709, "c": 15.136, "beta": 128.29}, "sites": [["Ba", "4i", 0.1059, 0, 0.3506], ["Ba", "4i", 0.1368, 0, 0.0403], ["Al", "4i", 0.2394, 0, 0.6978], ["Al", "4i", 0.4293, 0, 0.3324], ["Bi", "4i", 0.1543, 0, 0.8078], ["Bi", "4i", 0.3509, 0, 0.4457], ["Bi", "4i", 0.4374, 0, 0.8446]], "relaxed_in": "r²SCAN+rVV10", "starting_structure": "a guess, made by putting other elements into a known structure and scaling its cell"}, "values": {"band_gap_eV": 0.0, "band_gap_with_spin_orbit_eV": 0.0}, "ground_state": {"method": "r²SCAN+rVV10", "program": "dft", "energy_above_hull_meV_per_atom": 89, "band_gap_eV": 0.0, "band_gap_with_spin_orbit_eV": 0.0, "magnetic_order": "none"}, "notes_on_the_results": {"notes": ["The valence and conduction bands overlap, by at least 0.54 eV.", "When HSE06 is made self-consistent with spin–orbit coupling, any gap is still under 0.05 eV."]}, "run_times": {"this_property": ["HSE06 single point with band energies (14 atoms, 36 k-points, bands at 5 k-points): 26 s on 32 vCPUs (AMD EPYC).", "HSE06+SOC single point with band energies (14 atoms, 36 k-points, bands at 2 k-points): 2.6 min on 32 vCPUs (AMD EPYC).", "Together these used 98 vCPU-minutes."]}}